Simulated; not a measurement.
{"title": "Selective deposition: binding and first reactions of Hf(OtBu)₄ [tetrakis(tert-butoxo)hafnium] on amorphous Si₃N₄ with 4.3 F and 4.3 NH per nm²", "notation": "A star marks what is bound to the surface. OtBu is tert-butoxo.", "series": [{"series": "Selective deposition: Hf(OtBu)₄ [tetrakis(tert-butoxo)hafnium] on each surface", "what_changes": "the surface"}, {"series": "Selective deposition: each precursor on amorphous Si₃N₄ with 4.3 F and 4.3 NH per nm²", "what_changes": "the precursor"}], "method": {"slab": "The slab was cut from a glass that learned NEP potentials quenched from the melt, and that r²SCAN+rVV10 relaxed to zero stress. Its lower part is held, and the cut bonds there are capped with H. The learned PET-MAD-S 1.6 annealed both the glass and the slab's top, and r²SCAN+rVV10 then chose among several forms. For this record DFT relaxed all but the 39 held atoms of the slab's 95 (Si₃₁N₄₁H₁₈F₅), in a periodic cell of 10.73 by 10.87 Å at 87° (1.16 nm²) that is 32.5 Å high.", "dft": "Plane-wave PAW DFT, with a cutoff of 570 eV (around which the plane waves fade out), the Γ point alone, Gaussian smearing of 0.01 eV and a dipole correction. Each gas is one molecule in a box, at the same cutoff. Structures were converged on r²SCAN+rVV10's own forces, to 0.03 eV/Å unless a doubt says otherwise, by our optimiser, in which a learned potential only chooses the next point. Each energy is then a single point with a search for lower electronic states, magnetic ones included. The values in HSE06-D3(BJ), optB88-vdW, rev-vdW-DF2 and ωB97M-V are such single points on r²SCAN+rVV10's structures, and not those methods' own minima or saddles.", "search_for_poses": "Poses of the whole molecule were proposed by the learned potential PET-MAD-S 1.6.0 and another learned potential, from 240 starts and by brief heating. DFT relaxed 6 of the lowest. The bound state is the lowest that stayed whole, of those and of the reactions' own starts, and a lower one may exist.", "search_for_reactions": "The sorts of reaction were chosen by rule, from the molecule's groups and the face's sites. Each was searched with the potential PET-MAD (PET-MAD-S 1.6, learned from r²SCAN without spin), with D3(BJ) added, from many docked starts at a few sites of each kind and from the lowest poses, by climbing from half-made bonds and by driving them. A second search with a learned potential proposed further paths. DFT followed the likeliest paths of the likeliest sorts, going by their tops and by how firmly their products are held. A product is its own path's, and a lower one may lie at another site. A saddle has a negative curvature in DFT, and was followed down on both sides. No barrier was searched for between the gas, the bound state and a path's own start. A lower path, or another reaction altogether, may exist.", "warnings": "The optimiser's points go through the program's interface for dynamics, which can warn of a trajectory's energy whenever the search jumps to an unrelated structure. A real change of electronic state at a given structure shows against its single point, and is then listed as a doubt.", "states": "All of these are r²SCAN+rVV10's, unless a key names another method. An atom's number is its place in the cell, and a bonded neighbour is any atom within about 1.3 times the sum of the covalent radii, which at a saddle can be a mere contact. Energies count from the surface before the step, with any arriving gas far away. An imaginary wavenumber is from DFT's curvature along a direction that the optimiser's model gave, so its size is a lower limit. A slab's gap and edges are those of the whole thin slab at its k-points, surface states and underside included, so they aren't the material's own. Where a molecule has no bound empty level, its LUMO is a state of its box. The dipole is the whole cell's, and is positive where its positive end is on top. Lists of vibrations hold the other atoms still, and so can give a smaller imaginary one. Positions are those of the molecule and the atoms that hold it, with the vacuum along +z."}, "known_errors": ["This method's transition states missed our check against measurements: r²SCAN+rVV10 put 18 of 19, mostly of small molecules on silicon and metals, lower against the gas than experiments do, and was off by 0.38 eV on average (76% of their mean size, or 3.7 decades in a rate at 250 °C), and rev-vdW-DF2 by 0.30 eV (59%). A second check judged r²SCAN+rVV10's mean errors by pass marks that we fixed beforehand. Its measurements are mostly of small molecules, and its desorptions mostly of weakly bound ones, near 200 K. The 55 free-energy barriers to desorption from metals were 22% off, mostly too high, which passes, but is no better than guessing one value for all (rev-vdW-DF2 was 30% off, mostly too low, and misses). Without Au and Ag r²SCAN+rVV10's error is 32%, which would miss. The 31 on bare oxides and graphite were 18% off, which passes (rev-vdW-DF2 was 29% off, and misses). The 20 prefactors of desorption were 1.5 decades off, mostly too high, which only just passes, but is no better than guessing one value for all. The 16 free-energy barriers to a first reaction on metals were 26% off, mostly too low, which misses (rev-vdW-DF2 was 26% off, mostly too low, and misses). The 14 free-energy barriers to a layer's decomposition on metals were 51% off, mostly too high, which misses, and is no better than guessing one value for all (rev-vdW-DF2 was 50% off, and misses). The worst was four times too high, in a perfect layer that left its fragments no free site, and 3 more layers gave no value. The 10 chances that a precursor reacts at a collision were 4.2 decades off, too high in 8, which misses, and is no better than guessing one value for all (rev-vdW-DF2 was 4.0 decades off, too high in 8, and misses). About half of those references are our estimates from the dose that saturates a face, whereas the calculation is for its best site. The 12 chances that H₂ or CH₄ reacts at a collision with a metal were 1.6 decades off, too high in 12, which passes (rev-vdW-DF2 was 1.0 decades off, too high in 10, and passes). The 43 full layers' densities were 27% off, which misses. On metals the outcome was right for 42 of 43 molecules that react on heating, and 18 of 27 that leave whole, which misses. Another 5 of its slowest cases hadn't ended. No rate was checked for a precursor of Mo, Ru or Hf, on a native oxide, or for any precursor on a layer.", "In r²SCAN+rVV10, 39 bound states moved by 0.02 eV on average (1% of the binding), and by 0.2 eV at most. The tops of 34 fastest reactions moved by 0.11 eV (11% of the barrier): four were lower by 0.1 to 0.5 eV, and three were higher, the worst by 0.8 and 1.2 eV. Once a slower reaction's top fell by 0.5 eV, which made it the fastest. Both searches share their potentials and their rules for sites, so they can miss the same path.", "Outside the rates, energies are electronic ones, extrapolated to no smearing, with no zero-point, thermal or entropy terms and no spin–orbit coupling. They hold for this slab and coverage, and the slab's size wasn't varied for this case.", "The face is one ideal slab, without steps, defects or impurities other than any that its description names, and it carries one such molecule in each cell.", "These are calculated steps on ideal slabs, and no forecast of whether or where a film grows, even where the methods agree. A rule that we built on such steps called 22 of 50 published cases of selective deposition rightly (44%), where always saying “no selectivity” gets 25.", "The fluorinated Si₃N₄ slab isn't in its lowest form. The values here count from the slab as it was prepared, unless they say otherwise."], "doubts": ["This is one patch of 1.2 nm² of one glass, whose sites differ from each other and from other patches'. Its top has tetrahedra that share an edge, which may be unusually reactive.", "Some of these results are doubtful; see the notes after them."], "binding": {"value": {"quantity": "adsorption energy, which is negative where it binds. With its sign turned it's the barrier to desorption, if none lies in the way of adsorption", "eV": {"r²SCAN+rVV10": -1.26, "HSE06-D3(BJ)": -1.38, "optB88-vdW": -1.61, "rev-vdW-DF2": -1.09, "ωB97M-V": -1.41}, "agreement": "The slab's 5 methods with dispersion agree on the sign, and span 0.52 eV, or 41% of r²SCAN+rVV10's value."}, "relaxed_poses_above_the_lowest_in_r²SCAN+rVV10_eV": "0.00, 0.04, 0.04, 0.05, 0.05, 0.11. These are the relaxations' own energies, before any search for a lower magnetic state.", "held_by": "1 hydrogen bond between its O and the face's H", "shortest_distances_Å": {"its O to the face's H": 2.09}, "states": {"the surface alone": {"bonded_neighbours_Å": {"H86": "N54 1.01", "H90": "N72 1.01"}, "bader_charges_e": {"H86": 0.43, "H90": 0.41}, "gap_eV": {"r²SCAN+rVV10": 4.07, "HSE06-D3(BJ)": 4.98}, "band_edges_from_the_vacuum_eV": {"r²SCAN+rVV10": {"highest_filled": -6.24, "lowest_empty": -2.17}, "HSE06-D3(BJ)": {"highest_filled": -6.92, "lowest_empty": -1.94}}, "dipole_e_Å": -0.63}, "the free molecule": {"bonded_neighbours_Å": {"Hf96": "O143 1.92, O101 1.92, O129 1.92, O115 1.92", "O101": "C98 1.41, Hf96 1.92", "H135": "C127 1.09"}, "bader_charges_e": {"Hf96": 2.64, "O101": -1.27, "H135": -0.02}, "homo_lumo_gap_eV": {"r²SCAN+rVV10": 5.78, "HSE06-D3(BJ)": 6.29}}, "the bound molecule": {"bonded_neighbours_Å": {"H86": "N54 1.01", "H90": "N72 1.02", "Hf96": "O129 1.92, O115 1.92, O143 1.94, O101 1.96", "O101": "C98 1.43, Hf96 1.96", "H135": "C127 1.09"}, "bader_charges_e": {"H86": 0.43, "H90": 0.46, "Hf96": 2.61, "O101": -1.23, "H135": -0.02, "sum over the atoms from the gas": 0.05}, "gap_eV": {"r²SCAN+rVV10": 4.06, "HSE06-D3(BJ)": 4.99}, "dipole_e_Å": -0.18}}, "vibrations": {"method": "r²SCAN+rVV10, harmonic, with imaginary wavenumbers written as negative", "moving_atoms": "C16H37HfO4", "zero_point_energy_less_the_reactants_eV": 0.07, "wavenumbers_per_cm": [3333, 3125, 3111, 3110, 3107, 3105, 3104, 3102, 3100, 3099, 3098, 3098, 3096, 3096, 3095, 3094, 3094, 3092, 3091, 3087, 3087, 3085, 3083, 3079, 3077, 3032, 3023, 3016, 3014, 3014, 3013, 3010, 3008, 3007, 3006, 3005, 2997, 1512, 1510, 1507, 1503, 1497, 1494, 1492, 1491, 1490, 1489, 1488, 1484, 1481, 1478, 1475, 1474, 1472, 1472, 1471, 1466, 1465, 1461, 1461, 1460, 1407, 1405, 1401, 1398, 1379, 1378, 1378, 1377, 1376, 1373, 1368, 1366, 1261, 1258, 1257, 1256, 1255, 1254, 1252, 1251, 1224, 1198, 1193, 1192, 1076, 1055, 1052, 1052, 1046, 1045, 1044, 1044, 1043, 1041, 1021, 981, 962, 960, 954, 952, 951, 919, 916, 915, 914, 913, 913, 911, 910, 797, 793, 790, 788, 664, 575, 557, 548, 545, 482, 480, 478, 474, 473, 466, 461, 459, 378, 368, 363, 361, 357, 355, 348, 344, 331, 316, 315, 302, 297, 295, 290, 283, 280, 275, 273, 253, 253, 242, 237, 224, 157, 153, 144, 141, 122, 99, 90, 85, 78, 71, 69, 62, 56, 55, 48, 41, 33, 30, 27, 23, 16, 11, -7]}, "positions_Å": "N54 4.65 3.80 11.64; N72 0.86 8.82 13.89; H86 4.96 4.10 12.55; H90 0.92 8.23 14.72; Hf96 2.84 7.24 17.36; C97 0.15 5.13 17.25; C98 -0.18 6.58 16.87; C99 -0.87 7.30 18.02; C100 -1.05 6.60 15.62; O101 1.04 7.27 16.57; H102 -0.76 4.58 17.48; H103 0.66 4.63 16.42; H104 0.80 5.11 18.13; H105 -0.22 7.31 18.90; H106 -1.81 6.82 18.28; H107 -1.08 8.34 17.73; H108 -1.31 7.63 15.36; H109 -1.97 6.04 15.78; H110 -0.49 6.15 14.80; C111 1.96 5.72 20.89; C112 2.95 6.83 20.58; C113 4.38 6.30 20.65; C114 2.75 8.01 21.54; O115 2.70 7.31 19.27; H116 2.10 4.88 20.19; H117 2.09 5.34 21.90; H118 0.93 6.08 20.78; H119 4.60 5.90 21.64; H120 4.51 5.51 19.91; H121 5.09 7.10 20.43; H122 3.45 8.81 21.29; H123 1.74 8.39 21.45; H124 2.93 7.70 22.57; C125 5.90 4.59 16.80; C126 4.57 4.81 16.08; C127 4.80 5.58 14.78; C128 3.84 3.50 15.84; O129 3.75 5.62 16.92; H130 6.56 3.97 16.19; H131 6.39 5.54 16.99; H132 5.73 4.09 17.76; H133 5.16 6.58 15.00; H134 3.86 5.66 14.22; H135 5.56 5.09 14.17; H136 4.43 2.83 15.21; H137 3.66 3.00 16.80; H138 2.88 3.68 15.37; C139 5.43 10.40 15.97; C140 4.59 9.89 17.13; C141 3.62 10.96 17.61; C142 5.50 9.43 18.27; O143 3.82 8.77 16.68; H144 6.10 9.61 15.62; H145 4.77 10.72 15.16; H146 6.04 11.26 16.27; H147 4.16 11.83 17.99; H148 2.99 10.57 18.42; H149 2.97 11.28 16.79; H150 6.14 8.62 17.94; H151 4.89 9.08 19.11; H152 6.13 10.25 18.63"}, "reactions": [{"sort": "exchange of its OtBu with the face's N–H", "equation": "N–H* + Hf(OtBu)₄ → N–Hf(OtBu)₃* + tBuOH", "reacting_bonds": {"where_the_path's_search_began": "at an NH bonded to two Si, with that group's own hydrogen, from a start that also touches an NH bonded to two Si", "bonds_to_form": ["H90–O101", "Hf96–N72"], "bonds_to_break": ["N72–H90"], "pairs_that_the_search_drew_together": ["Hf96–N65"], "bonds_free_to_break_or_stay": ["Hf96–O101"]}, "outcome": "One saddle was found on the path.", "doubts": ["Some of these results are doubtful; see the notes after them."], "values": [{"quantity": "barrier, from the bound molecule to the highest saddle", "eV": {"r²SCAN+rVV10": 0.67, "HSE06-D3(BJ)": 0.72, "optB88-vdW": 0.72, "rev-vdW-DF2": 0.75, "ωB97M-V": 0.71}, "agreement": "The slab's 5 methods with dispersion span 0.08 eV, or 12% of r²SCAN+rVV10's value."}, {"quantity": "energy of the highest saddle, from the reactants apart", "eV": {"r²SCAN+rVV10": -0.58, "HSE06-D3(BJ)": -0.65, "optB88-vdW": -0.89, "rev-vdW-DF2": -0.34, "ωB97M-V": -0.7}, "agreement": "The slab's 5 methods with dispersion agree on the sign, and span 0.55 eV, or 95% of r²SCAN+rVV10's value."}, {"quantity": "reaction energy with all the products on the surface, from the reactants apart", "eV": {"r²SCAN+rVV10": -1.21, "HSE06-D3(BJ)": -1.37, "optB88-vdW": -1.59, "rev-vdW-DF2": -0.96, "ωB97M-V": -1.47}, "agreement": "The slab's 5 methods with dispersion agree on the sign, and span 0.63 eV, or 52% of r²SCAN+rVV10's value."}, {"quantity": "reaction energy with the by-product in the gas, from the reactants apart", "eV": {"r²SCAN+rVV10": -0.42, "HSE06-D3(BJ)": -0.63, "optB88-vdW": -0.65, "rev-vdW-DF2": -0.28, "ωB97M-V": -0.56}, "agreement": "The slab's 5 methods with dispersion agree on the sign, and span 0.37 eV, or 88% of r²SCAN+rVV10's value."}, {"quantity": "desorption energy of the by-product, which includes the surface's relaxation afterwards, with no barrier searched for", "eV": {"r²SCAN+rVV10": 0.79, "HSE06-D3(BJ)": 0.74, "optB88-vdW": 0.94, "rev-vdW-DF2": 0.68, "ωB97M-V": 0.91}, "agreement": "The slab's 5 methods with dispersion agree on the sign, and span 0.26 eV, or 33% of r²SCAN+rVV10's value."}], "states": [{"state": "the path's start", "is": "a minimum", "energy_eV": -0.89, "lengths_Å": {"H90–O101": 1.89, "Hf96–N72": 2.6, "N72–H90": 1.04, "Hf96–N65": 5.31, "Hf96–O101": 2.0}, "bonded_neighbours_Å": {"N65": "H89 1.01, Si64 1.68, Si47 1.72", "N72": "H90 1.04, Si69 1.78, Si59 1.78, Hf96 2.60", "H90": "N72 1.04", "Hf96": "O143 1.93, O129 1.93, O115 1.99, O101 2.00, N72 2.60", "O101": "C98 1.42, Hf96 2.00"}, "bader_charges_e": {"N65": -2.03, "N72": -2.01, "H90": 0.44, "Hf96": 2.65, "O101": -1.25, "sum over the atoms from the gas": 0.03}, "gap_eV": {"r²SCAN+rVV10": 3.8, "HSE06-D3(BJ)": 4.78}, "dipole_e_Å": -0.55}, {"state": "the saddle", "is": "a saddle", "energy_eV": -0.58, "lengths_Å": {"H90–O101": 1.21, "Hf96–N72": 2.39, "N72–H90": 1.31, "Hf96–N65": 5.18, "Hf96–O101": 2.14}, "angles_deg": {"N72–H90–O101": 146, "Hf96–O101–H90": 81, "H90–N72–Hf96": 69, "O101–Hf96–N72": 64}, "imaginary_wavenumber_per_cm": 955, "bonded_neighbours_Å": {"N65": "H89 1.01, Si64 1.68, Si47 1.72", "N72": "H90 1.31, Si69 1.75, Si59 1.76, Hf96 2.39", "H90": "O101 1.21, N72 1.31, Hf96 2.28", "Hf96": "O143 1.91, O129 1.94, O115 1.96, O101 2.14, H90 2.28, N72 2.39", "O101": "H90 1.21, C98 1.45, Hf96 2.14"}, "bader_charges_e": {"N65": -2.03, "N72": -2.18, "H90": 0.56, "Hf96": 2.65, "O101": -1.22}, "gap_eV": {"r²SCAN+rVV10": 4.0, "HSE06-D3(BJ)": 4.93}, "dipole_e_Å": -0.25}, {"state": "the path's end", "is": "a minimum", "energy_eV": -1.21, "lengths_Å": {"H90–O101": 0.97, "Hf96–N72": 2.11, "N72–H90": 2.54, "Hf96–N65": 5.21, "Hf96–O101": 2.42}, "bonded_neighbours_Å": {"N65": "H89 1.01, Si64 1.68, Si47 1.72", "N72": "Si69 1.72, Si59 1.73, Hf96 2.11", "H90": "O101 0.97", "Hf96": "O115 1.93, O143 1.94, O129 1.94, O101 2.42, N72 2.11", "O101": "H90 0.97, C98 1.47, Hf96 2.42"}, "bader_charges_e": {"N65": -2.04, "N72": -2.23, "H90": 0.59, "Hf96": 2.65, "O101": -1.16}, "gap_eV": {"r²SCAN+rVV10": 3.95, "HSE06-D3(BJ)": 4.87}, "dipole_e_Å": -0.31}, {"state": "the surface after the step", "is": "a minimum", "lengths_Å": {"Hf96–N72": 2.07, "Hf96–N65": 4.59}, "bonded_neighbours_Å": {"N65": "H89 1.01, Si64 1.68, Si47 1.72", "N72": "Si69 1.73, Si59 1.74, Hf96 2.07", "Hf96": "O129 1.91, O115 1.91, O143 1.94, N72 2.07"}, "bader_charges_e": {"N65": -2.03, "N72": -2.22, "Hf96": 2.6}, "gap_eV": {"r²SCAN+rVV10": 4.01, "HSE06-D3(BJ)": 4.93}, "band_edges_from_the_vacuum_eV": {"r²SCAN+rVV10": {"highest_filled": -5.75, "lowest_empty": -1.74}, "HSE06-D3(BJ)": {"highest_filled": -6.45, "lowest_empty": -1.51}}, "dipole_e_Å": -0.32}, {"state": "the leaving gas", "is": "a molecule of C₄H₁₀O", "lengths_Å": {"H90–O101": 0.96}, "bonded_neighbours_Å": {"H90": "O101 0.96", "O101": "H90 0.96, C98 1.44"}, "bader_charges_e": {"H90": 0.55, "O101": -1.11}, "homo_lumo_gap_eV": {"r²SCAN+rVV10": 6.23, "HSE06-D3(BJ)": 6.82}}], "vibrations_at_its_top": {"method": "r²SCAN+rVV10, harmonic, with imaginary wavenumbers written as negative", "moving_atoms": "C16H37HfNO4", "zero_point_energy_less_the_reactants_eV": -0.01, "wavenumbers_per_cm": [3148, 3145, 3144, 3135, 3132, 3120, 3119, 3118, 3116, 3114, 3112, 3109, 3107, 3104, 3100, 3099, 3098, 3097, 3096, 3095, 3094, 3093, 3092, 3090, 3035, 3031, 3028, 3026, 3024, 3023, 3022, 3019, 3018, 3017, 3015, 3015, 1679, 1519, 1513, 1513, 1504, 1497, 1494, 1490, 1490, 1489, 1487, 1484, 1482, 1479, 1479, 1477, 1475, 1474, 1470, 1466, 1463, 1459, 1458, 1457, 1451, 1411, 1405, 1402, 1396, 1387, 1377, 1377, 1376, 1375, 1372, 1370, 1365, 1280, 1264, 1257, 1254, 1254, 1251, 1248, 1243, 1240, 1222, 1201, 1192, 1189, 1056, 1048, 1047, 1044, 1041, 1039, 1038, 1038, 1036, 998, 980, 962, 956, 950, 949, 943, 923, 920, 917, 911, 911, 909, 905, 903, 841, 796, 790, 787, 771, 610, 550, 546, 534, 531, 523, 487, 480, 476, 470, 466, 465, 453, 446, 382, 379, 376, 369, 368, 358, 352, 349, 321, 310, 306, 304, 293, 288, 284, 277, 273, 267, 264, 260, 246, 238, 214, 211, 204, 183, 167, 151, 141, 126, 115, 112, 98, 97, 91, 88, 82, 80, 72, 65, 62, 55, 45, 43, 33, 23, 15, -935]}, "positions_Å": {"the saddle": "Si47 10.02 5.75 11.46; Si59 10.64 8.56 12.48; Si64 7.93 7.51 12.50; N65 8.69 6.01 12.52; Si69 12.84 9.34 12.91; N72 11.57 8.76 13.96; H89 8.70 5.47 13.38; H90 11.06 9.57 14.85; Hf96 11.87 7.88 16.16; C97 9.59 10.35 17.98; C98 9.61 10.33 16.46; C99 9.51 11.73 15.90; C100 8.49 9.44 15.94; O101 10.88 9.77 16.03; H102 8.65 10.77 18.34; H103 9.70 9.34 18.38; H104 10.41 10.96 18.35; H105 10.30 12.36 16.31; H106 8.55 12.18 16.15; H107 9.62 11.72 14.82; H108 8.58 9.32 14.86; H109 7.51 9.87 16.17; H110 8.54 8.44 16.37; C111 15.24 5.79 14.61; C112 14.72 6.45 15.88; C113 15.81 7.31 16.50; C114 14.24 5.36 16.84; O115 13.63 7.30 15.54; H116 15.57 6.54 13.90; H117 16.08 5.13 14.83; H118 14.43 5.20 14.15; H119 16.66 6.71 16.82; H120 16.17 8.05 15.77; H121 15.42 7.86 17.36; H122 15.07 4.72 17.15; H123 13.78 5.81 17.73; H124 13.49 4.74 16.34; C125 11.75 8.82 20.29; C126 12.85 8.59 19.25; C127 13.59 9.89 18.96; C128 13.80 7.53 19.80; O129 12.27 8.12 18.04; H130 12.20 9.08 21.25; H131 11.09 9.63 20.00; H132 11.15 7.92 20.42; H133 12.90 10.63 18.55; H134 14.38 9.72 18.23; H135 14.03 10.30 19.87; H136 14.22 7.86 20.76; H137 13.26 6.59 19.96; H138 14.62 7.34 19.12; C139 9.36 6.16 18.29; C140 9.77 5.54 16.96; C141 8.55 5.20 16.12; C142 10.63 4.30 17.18; O143 10.54 6.50 16.23; H144 8.82 5.43 18.90; H145 10.25 6.48 18.84; H146 8.71 7.02 18.14; H147 8.01 6.11 15.84; H148 7.86 4.55 16.68; H149 8.85 4.66 15.23; H150 10.05 3.53 17.69; H151 11.50 4.55 17.80; H152 10.98 3.91 16.23", "the surface after the step": "Si47 10.01 5.76 11.46; Si59 10.65 8.57 12.44; Si64 7.93 7.52 12.51; N65 8.70 6.02 12.54; Si69 12.84 9.35 12.87; N72 11.60 8.71 13.89; H89 8.82 5.56 13.44; Hf96 11.63 7.67 15.68; C111 15.20 5.78 14.84; C112 14.50 6.08 16.16; C113 15.38 6.93 17.07; C114 14.08 4.79 16.85; O115 13.33 6.84 15.87; H116 15.48 6.71 14.34; H117 16.10 5.18 15.00; H118 14.51 5.23 14.19; H119 16.28 6.38 17.35; H120 15.68 7.85 16.56; H121 14.83 7.20 17.97; H122 14.95 4.17 17.06; H123 13.57 5.01 17.79; H124 13.40 4.23 16.20; C125 10.62 11.17 17.41; C126 11.69 10.15 17.80; C127 13.08 10.66 17.43; C128 11.60 9.81 19.28; O129 11.44 8.96 17.07; H130 10.77 12.11 17.94; H131 10.66 11.37 16.34; H132 9.63 10.78 17.66; H133 13.13 10.86 16.36; H134 13.83 9.91 17.69; H135 13.31 11.59 17.96; H136 11.78 10.70 19.89; H137 10.62 9.41 19.52; H138 12.35 9.06 19.54; C139 9.22 6.39 17.99; C140 9.38 5.63 16.68; C141 8.02 5.34 16.07; C142 10.16 4.33 16.88; O143 10.12 6.45 15.77; H144 8.66 5.79 18.71; H145 10.20 6.62 18.42; H146 8.69 7.33 17.82; H147 7.50 6.27 15.83; H148 7.40 4.77 16.77; H149 8.11 4.73 15.17; H150 9.60 3.66 17.54; H151 11.13 4.54 17.35; H152 10.33 3.83 15.93"}, "notes_on_the_results": {"doubts": ["In the saddle the molecule comes within 2.4 Å of its periodic image, so the values are those of a crowded layer."]}}, {"sort": "scission of its Hf–OtBu bond", "equation": "Hf(OtBu)₄ → Hf(OtBu)₃* + OtBu*, opening one of the face's Si–N bonds", "reacting_bonds": {"where_the_path's_search_began": "with the molecule's Hf brought to an NH bonded to two Si, and its O to a Si atom bonded to four N and one Si, across the bond between those", "bonds_to_form": ["Hf96–N72", "O101–Si69"], "bonds_to_break": ["Hf96–O101", "N72–Si69"]}, "outcome": "Two saddles were found on the path.", "doubts": ["Some of these results are doubtful; see the notes after them."], "values": [{"quantity": "barrier, from the bound molecule to the highest saddle", "eV": {"r²SCAN+rVV10": 0.61, "HSE06-D3(BJ)": 0.67, "optB88-vdW": 0.54, "rev-vdW-DF2": 0.65, "ωB97M-V": 0.58}, "agreement": "The slab's 5 methods with dispersion span 0.13 eV, or 21% of r²SCAN+rVV10's value."}, {"quantity": "energy of the highest saddle, from the reactants apart", "eV": {"r²SCAN+rVV10": -0.64, "HSE06-D3(BJ)": -0.71, "optB88-vdW": -1.07, "rev-vdW-DF2": -0.44, "ωB97M-V": -0.83}, "agreement": "The slab's 5 methods with dispersion agree on the sign, and span 0.63 eV, or 98% of r²SCAN+rVV10's value."}, {"quantity": "reaction energy with all the products on the surface, from the reactants apart", "eV": {"r²SCAN+rVV10": -1.01, "HSE06-D3(BJ)": -1.07, "optB88-vdW": -1.38, "rev-vdW-DF2": -0.73, "ωB97M-V": -1.21}, "agreement": "The slab's 5 methods with dispersion agree on the sign, and span 0.65 eV, or 64% of r²SCAN+rVV10's value."}], "states": [{"state": "saddle 2", "is": "a saddle", "energy_eV": -0.64, "lengths_Å": {"Hf96–N72": 2.12, "O101–Si69": 1.66, "Hf96–O101": 4.08, "N72–Si69": 2.47}, "angles_deg": {"O101–Hf96–N72": 39, "Si69–N72–Hf96": 135, "Hf96–O101–Si69": 84, "N72–Si69–O101": 81}, "imaginary_wavenumber_per_cm": 107, "bonded_neighbours_Å": {"Si69": "O101 1.66, N70 1.79, N57 1.80, N50 1.83", "N72": "H90 1.02, Si59 1.72, Hf96 2.12", "Hf96": "O143 1.90, O115 1.91, O129 1.96, N72 2.12", "O101": "C98 1.44, Si69 1.66"}, "bader_charges_e": {"Si69": 3.16, "N72": -1.81, "Hf96": 2.6, "O101": -1.41, "sum over the atoms from the gas": -0.09}, "gap_eV": {"r²SCAN+rVV10": 4.01, "HSE06-D3(BJ)": 4.93}, "dipole_e_Å": 0.06}, {"state": "the path's end", "is": "a minimum", "energy_eV": -1.01, "lengths_Å": {"Hf96–N72": 2.07, "O101–Si69": 1.63, "Hf96–O101": 4.19, "N72–Si69": 3.29}, "bonded_neighbours_Å": {"Si69": "O101 1.63, N50 1.74, N70 1.77, N57 1.77", "N72": "H90 1.01, Si59 1.70, Hf96 2.07", "Hf96": "O143 1.91, O115 1.91, O129 1.98, N72 2.07", "O101": "C98 1.46, Si69 1.63"}, "bader_charges_e": {"Si69": 3.22, "N72": -1.81, "Hf96": 2.6, "O101": -1.43, "sum over the atoms from the gas": -0.12}, "gap_eV": {"r²SCAN+rVV10": 4.08, "HSE06-D3(BJ)": 4.99}, "dipole_e_Å": -0.11}], "notes_on_the_results": {"doubts": ["At the path's start Hf96–O101 parted already. No saddle was located for that, and one may lie higher.", "In saddle 2 the molecule comes within 2.0 Å of its periodic image, so the values are those of a crowded layer."]}}, {"sort": "a swap of its OtBu for the face's F", "equation": "F* + Hf(OtBu)₄ → OtBu* + HfF(OtBu)₃", "reacting_bonds": {"where_the_path's_search_began": "in place of a F atom bonded to one Si", "bonds_to_form": ["Hf96–F95", "O101–Si71"], "bonds_to_break": ["F95–Si71"], "bonds_free_to_break_or_stay": ["Hf96–O101"]}, "outcome": "One saddle was found on the path.", "doubts": ["Some of these results are doubtful; see the notes after them."], "values": [{"quantity": "barrier, from the bound molecule to the highest saddle", "eV": {"r²SCAN+rVV10": 1.22, "HSE06-D3(BJ)": 1.34, "optB88-vdW": 1.28, "rev-vdW-DF2": 1.3, "ωB97M-V": 1.16}, "agreement": "The slab's 5 methods with dispersion span 0.18 eV, or 15% of r²SCAN+rVV10's value."}, {"quantity": "energy of the highest saddle, from the reactants apart", "eV": {"r²SCAN+rVV10": -0.03, "HSE06-D3(BJ)": -0.03, "optB88-vdW": -0.33, "rev-vdW-DF2": 0.21, "ωB97M-V": -0.25}, "agreement": "The slab's 5 methods with dispersion disagree on the sign, and span 0.54 eV."}, {"quantity": "reaction energy with all the products on the surface, from the reactants apart", "eV": {"r²SCAN+rVV10": -1.72, "HSE06-D3(BJ)": -1.77, "optB88-vdW": -1.98, "rev-vdW-DF2": -1.39, "ωB97M-V": -1.96}, "agreement": "The slab's 5 methods with dispersion agree on the sign, and span 0.59 eV, or 34% of r²SCAN+rVV10's value."}, {"quantity": "reaction energy with the by-product in the gas, from the reactants apart", "eV": {"r²SCAN+rVV10": -0.3, "HSE06-D3(BJ)": -0.34, "optB88-vdW": -0.38, "rev-vdW-DF2": -0.3, "ωB97M-V": -0.37}, "agreement": "The slab's 5 methods with dispersion agree on the sign, and span 0.08 eV, or 27% of r²SCAN+rVV10's value."}, {"quantity": "desorption energy of the by-product, which includes the surface's relaxation afterwards, with no barrier searched for", "eV": {"r²SCAN+rVV10": 1.42, "HSE06-D3(BJ)": 1.43, "optB88-vdW": 1.61, "rev-vdW-DF2": 1.08, "ωB97M-V": 1.59}, "agreement": "The slab's 5 methods with dispersion agree on the sign, and span 0.53 eV, or 37% of r²SCAN+rVV10's value."}], "states": [{"state": "the saddle", "is": "a saddle", "energy_eV": -0.03, "lengths_Å": {"Hf96–F95": 2.25, "O101–Si71": 2.2, "F95–Si71": 1.69, "Hf96–O101": 2.15}, "angles_deg": {"Si71–F95–Hf96": 114, "O101–Hf96–F95": 62, "F95–Si71–O101": 70, "Hf96–O101–Si71": 99}, "imaginary_wavenumber_per_cm": 106, "bonded_neighbours_Å": {"Si71": "F95 1.69, N70 1.77, N66 1.77, N58 1.91, O101 2.20", "F95": "Si71 1.69, Hf96 2.25", "Hf96": "O129 1.92, O143 1.92, O115 1.93, O101 2.15, F95 2.25", "O101": "C98 1.46, Hf96 2.15, Si71 2.20"}, "bader_charges_e": {"Si71": 3.19, "F95": -0.87, "Hf96": 2.67, "O101": -1.26}, "gap_eV": {"r²SCAN+rVV10": 4.06, "HSE06-D3(BJ)": 4.99}, "dipole_e_Å": -0.03}, {"state": "the path's end", "is": "a minimum", "energy_eV": -1.72, "lengths_Å": {"Hf96–F95": 1.98, "O101–Si71": 1.61, "F95–Si71": 3.64, "Hf96–O101": 4.21}, "bonded_neighbours_Å": {"Si71": "O101 1.61, N66 1.75, N70 1.80, N58 1.80", "F95": "Hf96 1.98", "Hf96": "O129 1.93, O143 1.95, O115 1.95, F95 1.98, N72 2.44", "O101": "C98 1.45, Si71 1.61"}, "bader_charges_e": {"Si71": 3.21, "F95": -0.78, "Hf96": 2.68, "O101": -1.42}, "gap_eV": {"r²SCAN+rVV10": 4.09, "HSE06-D3(BJ)": 5.02}, "dipole_e_Å": -0.31, "other_bonds_since_the_reactants": "N72–Hf96 formed"}, {"state": "the surface after the step", "is": "a minimum", "lengths_Å": {"O101–Si71": 1.61}, "bonded_neighbours_Å": {"Si71": "O101 1.61, N66 1.75, N70 1.79, N58 1.81", "O101": "C98 1.45, Si71 1.61"}, "bader_charges_e": {"Si71": 3.21, "O101": -1.43}, "gap_eV": {"r²SCAN+rVV10": 4.08, "HSE06-D3(BJ)": 4.98}, "band_edges_from_the_vacuum_eV": {"r²SCAN+rVV10": {"highest_filled": -5.66, "lowest_empty": -1.58}, "HSE06-D3(BJ)": {"highest_filled": -6.33, "lowest_empty": -1.35}}, "dipole_e_Å": -0.25}], "notes_on_the_results": {"doubts": ["In the saddle the molecule comes within 2.7 Å of its periodic image, so the values are those of a crowded layer."]}}], "rates": {"about": "Rates are by transition-state theory, from each named method's energies on r²SCAN+rVV10's structures, with a value for each temperature. The spread is the range of the methods' logarithms. rev-vdW-DF2 and optB88-vdW are close kin, so their agreement shows little. Gases are ideal, with their translation, rigid rotation, symmetry number and spin. Calculated vibrations are r²SCAN+rVV10's harmonic ones, of the whole molecule and of the surface's light atoms that it engages. A small imaginary one counts as real, and any under 50 cm⁻¹ is raised to that. Estimated vibrations come from a rule of ours, which turns a gas's rigid motions into soft vibrations and is fitted to calculated ones, so their prefactors are only typical ones. On 919 calculated states, most of them outside that fit, it misses the free energy's thermal part by 12% on average (about 13-fold in a rate at 280 °C), and by far more with bulky ligands, so it's shifted to match a like calculated state where there is one. Every site is taken to cover 0.2 nm², to match the calculated one, to ignore its neighbours and to trap each molecule that strikes it while it's empty. Desorption follows from that by detailed balance. “At once” marks a constant over kT/h, about 10¹³ s⁻¹, where this theory fails and no spread is given. A reaction's rate is how fast an unreacted site is converted for good, if that were its only reaction. A product can fall back until its by-product leaves, or until a further step uses it up, which is assumed to take a second. Only the time that a site spends unreacted is counted, so a rate can exceed that step's. The rate includes the wait for a molecule, so it can't exceed the collisions, and methods that all reach that limit may still differ on the barrier. Tunnelling, other conformers and a weakly bound molecule's free gliding are left out, so the spread isn't the whole error. These are single steps on an ideal face, and not rates of growth.", "celsius": [150, 250, 350, 450], "gas_pressure_Pa": 10, "log10_collisions_with_a_site_per_second": [4.1, 4.0, 4.0, 4.0], "the_whole_molecule": {"vibrations": "calculated", "entropy_of_adsorption_J_per_mol_K_at_250_C_and_1_bar": -246, "desorption": {"log10_prefactor_per_second_at_250_C": 20.6, "arrhenius_activation_energy_eV_at_250_C": {"r²SCAN+rVV10": 1.15, "rev-vdW-DF2": 0.98, "optB88-vdW": 1.5, "HSE06-D3(BJ)": 1.27, "ωB97M-V": 1.3}, "log10_rate_constant_per_second": {"r²SCAN+rVV10": [6.9, 9.5, 11.3, 12.6], "rev-vdW-DF2": [8.9, 11.1, 12.7, "at once"], "optB88-vdW": [2.7, 6.2, 8.5, 10.1], "HSE06-D3(BJ)": [5.4, 8.4, 10.3, 11.7], "ωB97M-V": [5.1, 8.1, 10.1, 11.5], "spread": [6.2, 4.9, 4.2, null]}}, "log10_share_of_sites_taken_if_it_did_not_react": {"r²SCAN+rVV10": [-2.8, -5.5, -7.3, -8.6], "rev-vdW-DF2": [-4.8, -7.1, -8.7, -9.8], "optB88-vdW": [0.0, -2.1, -4.5, -6.2], "HSE06-D3(BJ)": [-1.4, -4.3, -6.3, -7.8], "ωB97M-V": [-1.1, -4.1, -6.1, -7.6], "spread": [4.8, 5.0, 4.2, 3.6]}}, "reactions": [{"equation": "N–H* + Hf(OtBu)₄ → N–Hf(OtBu)₃* + tBuOH", "vibrations": "calculated", "over_its_transition_state_from_the_bound_molecule": {"log10_prefactor_per_second_at_250_C": 11.3, "arrhenius_activation_energy_eV_at_250_C": {"r²SCAN+rVV10": 0.59, "rev-vdW-DF2": 0.67, "optB88-vdW": 0.63, "HSE06-D3(BJ)": 0.64, "ωB97M-V": 0.62}, "log10_rate_constant_per_second": {"r²SCAN+rVV10": [4.3, 5.7, 6.6, 7.2], "rev-vdW-DF2": [3.3, 4.9, 5.9, 6.7], "optB88-vdW": [3.8, 5.2, 6.2, 6.9], "HSE06-D3(BJ)": [3.7, 5.2, 6.2, 6.9], "ωB97M-V": [3.9, 5.3, 6.3, 7.0], "spread": [1.0, 0.8, 0.7, 0.5]}}, "log10_reverse_rate_constant_per_second": {"r²SCAN+rVV10": [5.5, 6.7, 7.5, 8.1], "rev-vdW-DF2": [5.6, 6.7, 7.5, 8.1], "optB88-vdW": [4.7, 6.0, 6.9, 7.6], "HSE06-D3(BJ)": [4.4, 5.8, 6.8, 7.4], "ωB97M-V": [3.8, 5.3, 6.3, 7.1], "spread": [1.8, 1.4, 1.2, 1.0]}, "desorption_of_its_by_product": {"log10_prefactor_per_second_at_250_C": 17.9, "arrhenius_activation_energy_eV_at_250_C": {"r²SCAN+rVV10": 0.68, "rev-vdW-DF2": 0.56, "optB88-vdW": 0.83, "HSE06-D3(BJ)": 0.63, "ωB97M-V": 0.8}, "log10_rate_constant_per_second": {"r²SCAN+rVV10": [9.8, 11.4, 12.4, 13.1], "rev-vdW-DF2": [11.2, 12.5, "at once", "at once"], "optB88-vdW": [8.0, 9.9, 11.2, 12.1], "HSE06-D3(BJ)": [10.4, 11.9, 12.8, "at once"], "ωB97M-V": [8.4, 10.2, 11.5, 12.3], "spread": [3.2, 2.6, null, null]}}, "log10_chance_that_a_colliding_molecule_reacts_before_it_leaves": {"r²SCAN+rVV10": [-2.6, -3.9, -4.7, -5.3], "rev-vdW-DF2": [-5.5, -6.3, -6.7, -7.1], "optB88-vdW": [0.0, -1.0, -2.3, -3.2], "HSE06-D3(BJ)": [-1.7, -3.2, -4.2, -4.8], "ωB97M-V": [-1.2, -2.8, -3.8, -4.5], "spread": [5.5, 5.3, 4.4, 3.9]}, "log10_rate_per_site_per_second_if_it_were_the_only_reaction": {"r²SCAN+rVV10": [1.5, 0.1, -0.7, -1.4], "rev-vdW-DF2": [-1.5, -2.3, -2.8, -3.1], "optB88-vdW": [3.6, 3.0, 1.7, 0.8], "HSE06-D3(BJ)": [2.3, 0.8, -0.2, -0.9], "ωB97M-V": [2.8, 1.3, 0.2, -0.6], "spread": [5.1, 5.3, 4.5, 3.9]}}, {"equation": "Hf(OtBu)₄ → Hf(OtBu)₃* + OtBu*, opening one of the face's Si–N bonds", "note": "By r²SCAN+rVV10 at 150 °C its product mostly falls back, so its rate rests on the assumed further step, and would be higher if that is quicker.", "vibrations": "calculated and estimated", "over_its_transition_state_from_the_bound_molecule": {"log10_prefactor_per_second_at_250_C": 11.3, "log10_rate_constant_per_second": {"r²SCAN+rVV10": [4.4, 5.7, 6.6, 7.3], "rev-vdW-DF2": [3.9, 5.3, 6.3, 7.0], "optB88-vdW": [5.2, 6.4, 7.2, 7.8], "HSE06-D3(BJ)": [3.7, 5.1, 6.1, 6.9], "ωB97M-V": [4.8, 6.0, 6.9, 7.5], "spread": [1.5, 1.3, 1.1, 0.9]}}, "log10_rate_per_site_per_second_if_it_were_the_only_reaction": {"r²SCAN+rVV10": [-6.6, -8.9, -10.4, -11.6], "rev-vdW-DF2": [-10.0, -11.6, -12.7, -13.5], "optB88-vdW": [-3.7, -5.4, -7.5, -9.0], "HSE06-D3(BJ)": [-5.9, -8.4, -10.0, -11.2], "ωB97M-V": [-4.3, -7.0, -8.8, -10.2], "spread": [6.3, 6.2, 5.2, 4.5]}}, {"equation": "F* + Hf(OtBu)₄ → OtBu* + HfF(OtBu)₃", "vibrations": "calculated and estimated", "over_its_transition_state_from_the_bound_molecule": {"log10_prefactor_per_second_at_250_C": 11.3, "log10_rate_constant_per_second": {"r²SCAN+rVV10": [-2.9, -0.2, 1.7, 3.0], "rev-vdW-DF2": [-3.8, -0.9, 1.0, 2.5], "optB88-vdW": [-3.6, -0.7, 1.2, 2.6], "HSE06-D3(BJ)": [-4.3, -1.3, 0.7, 2.2], "ωB97M-V": [-2.1, 0.4, 2.2, 3.5], "spread": [2.2, 1.7, 1.5, 1.3]}}, "log10_rate_per_site_per_second_if_it_were_the_only_reaction": {"r²SCAN+rVV10": [-5.7, -5.7, -5.6, -5.6], "rev-vdW-DF2": [-8.6, -8.1, -7.6, -7.3], "optB88-vdW": [-3.6, -2.9, -3.3, -3.6], "HSE06-D3(BJ)": [-5.7, -5.7, -5.6, -5.6], "ωB97M-V": [-3.2, -3.6, -3.9, -4.1], "spread": [5.4, 5.2, 4.3, 3.7]}}]}, "notes_on_the_results": {"doubts": ["The bound molecule comes within 2.3 Å of its periodic image, so its energy includes that contact."]}, "run_times": ["placing of the adsorbate's starts, by geometry alone: 8 s on 4 vCPUs (AMD EPYC).", "relaxations with a learned potential, and not DFT, 2 runs (152 atoms): 2 to 60 s each on one shared H100.", "anneals by molecular dynamics, and relaxations with a learned potential, and not DFT, 4 runs (108 to 152 atoms): 36 to 77 s each on one shared H100.", "search for poses with the learned potential PET-MAD-S 1.6.0 and D3 (152 atoms): 2,895 s on 16 vCPUs (AMD EPYC).", "r²SCAN+rVV10 relaxation, with the learned potential PET-MAD choosing the steps, 16 runs (95 to 152 atoms): 33 to 672 s each on 16 vCPUs (AMD EPYC, Intel Xeon).", "r²SCAN+rVV10 single point, with a search for lower electronic states, 22 runs (95 to 152 atoms): 42 to 296 s each on 16 vCPUs (AMD EPYC, Intel Xeon).", "r²SCAN+rVV10 relaxation of a molecule in the DFT code, with the learned potential PET-MAD choosing the steps, 2 runs (44 to 57 atoms): 394 to 398 s each on 16 vCPUs (Intel Xeon).", "r²SCAN+rVV10 single point of a molecule in the DFT code, with a search for lower electronic states, 2 runs (44 to 57 atoms): 93 to 110 s each on 16 vCPUs (AMD EPYC).", "search for the step's paths with the learned potential PET-MAD and D3(BJ), 3 runs (152 atoms): 5,434 to 30,683 s each on 16 vCPUs (AMD EPYC, Intel Xeon).", "first guesses at the step's saddles with the learned potential PET-MAD and D3(BJ), 3 runs (152 atoms): 764 to 1,335 s each on 16 vCPUs (AMD EPYC, Intel Xeon).", "searches for saddles and their ends with a learned potential, and not DFT, 9 runs (152 atoms): 43 to 408 s each on one shared H100.", "turning groups about their bonds, with no energies, 3 runs: 4 to 6 s each on 4 vCPUs (AMD EPYC, Intel Xeon).", "checks of the proposed structures with the learned potential PET-MAD and D3(BJ), 3 runs (152 atoms): 534 to 2,122 s each on 8 vCPUs (AMD EPYC).", "r²SCAN+rVV10 search for saddles and their ends in the DFT code, with the learned potential PET-MAD choosing the steps, 3 runs (152 atoms): 1,177 to 1,873 s each on 32 vCPUs (AMD EPYC).", "r²SCAN+rVV10 relaxation of a molecule in the DFT code, with the learned potential PET-MAD choosing the steps (15 atoms): 61 s on 8 vCPUs (Intel Xeon).", "r²SCAN+rVV10 single point of a molecule in the DFT code, with a search for lower electronic states (15 atoms): 55 s on 8 vCPUs (Intel Xeon).", "rev-vdW-DF2 single point of a molecule in the DFT code, with a search for lower electronic states, 2 runs (44 to 57 atoms): 108 to 141 s each on 16 vCPUs (Intel Xeon).", "optB88-vdW single point of a molecule in the DFT code, with a search for lower electronic states, 2 runs (44 to 57 atoms): 62 to 103 s each on 16 vCPUs (Intel Xeon).", "HSE06-D3(BJ) single point of a molecule in the DFT code, with a search for lower electronic states, 2 runs (44 to 57 atoms): 216 to 267 s each on 16 vCPUs (AMD EPYC, Intel Xeon).", "ωB97M-V single point of a molecule in the DFT code, with a search for lower electronic states, 2 runs (44 to 57 atoms): 323 to 444 s each on 16 vCPUs (Intel Xeon).", "rev-vdW-DF2 single point of a molecule in the DFT code, with a search for lower electronic states (15 atoms): 23 s on 8 vCPUs (Intel Xeon).", "optB88-vdW single point of a molecule in the DFT code, with a search for lower electronic states (15 atoms): 43 s on 8 vCPUs (Intel Xeon).", "HSE06-D3(BJ) single point of a molecule in the DFT code, with a search for lower electronic states (15 atoms): 28 s on 8 vCPUs (Intel Xeon).", "ωB97M-V single point of a molecule in the DFT code, with a search for lower electronic states (15 atoms): 151 s on 8 vCPUs (Intel Xeon).", "rev-vdW-DF2 single point, with a search for lower electronic states, 2 runs (95 to 152 atoms): 42 to 45 s each on 16 vCPUs (AMD EPYC).", "optB88-vdW single point, with a search for lower electronic states, 2 runs (95 to 152 atoms): 67 to 94 s each on 16 vCPUs (AMD EPYC, Intel Xeon).", "HSE06-D3(BJ) single point, with a search for lower electronic states, 2 runs (95 to 152 atoms): 183 to 203 s each on 16 vCPUs (AMD EPYC, Intel Xeon).", "ωB97M-V single point, with a search for lower electronic states, 2 runs (95 to 152 atoms): 411 to 800 s each on 16 vCPUs (AMD EPYC, Intel Xeon).", "rev-vdW-DF2 single points on 4 structures in the DFT code, with a search for lower electronic states, 2 runs (152 atoms): 491 to 744 s each on 16 vCPUs (Intel Xeon).", "optB88-vdW single points on 4 structures in the DFT code, with a search for lower electronic states, 2 runs (152 atoms): 238 to 270 s each on 16 vCPUs (AMD EPYC, Intel Xeon).", "HSE06-D3(BJ) single points on 4 structures in the DFT code, with a search for lower electronic states, 2 runs (152 atoms): 1,248 to 2,258 s each on 16 vCPUs (Intel Xeon).", "a run of the DFT code that needed more memory, 3 runs (152 atoms): 1,458 to 2,449 s each on 16 vCPUs (Intel Xeon).", "ωB97M-V single points on 4 structures in the DFT code, with a search for lower electronic states, 2 runs (152 atoms): 1,882 to 6,477 s each on 32 vCPUs (Intel Xeon).", "rev-vdW-DF2 single points on 5 structures in the DFT code, with a search for lower electronic states (152 atoms): 436 s on 16 vCPUs (Intel Xeon).", "optB88-vdW single points on 5 structures in the DFT code, with a search for lower electronic states (152 atoms): 2,043 s on 16 vCPUs (Intel Xeon).", "HSE06-D3(BJ) single points on 5 structures in the DFT code, with a search for lower electronic states (152 atoms): 2,919 s on 16 vCPUs (Intel Xeon).", "ωB97M-V single points on 5 structures in the DFT code, with a search for lower electronic states (152 atoms): 4,345 s on 32 vCPUs (AMD EPYC).", "r²SCAN+rVV10 force constants by finite differences in the DFT code, 23 runs (57 to 152 atoms): 62 to 5,880 s each on 16 vCPUs (AMD EPYC, Intel Xeon).", "r²SCAN+rVV10 force constants by finite differences in the DFT code (15 atoms): 378 s on 8 vCPUs (AMD EPYC)."]}